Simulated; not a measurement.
{"formula": "PbB4S7", "space_group": "Pmn2_1", "property": "electric field gradients and quadrupole couplings", "method": {"name": "r²SCAN", "program": "dft", "known_error": "In our tests on 74 crystals, 83 quadrupole couplings of various elements lay typically 10% from the measured ones, and within 25% four times in five, though small ones can be far off."}, "notes": ["The gradients are for atoms at rest. Vzz is the tensor's principal value of largest size. A coupling is the size of eQVzz/h, for the isotope's tabulated quadrupole moment Q (Stone, IAEA, INDC(NDS)-0833, 2021). A site's number counts its element's sites in the structure's order.", "Spin–orbit coupling is left out, which can move the gradients at and beside Pb. In our tests it moved some heavy elements' by next to nothing, and Bi's in Bi₂Se₃ by over half.", "We haven't compared a gradient at Pb with measurement, so the known error doesn't cover it.", "The remaining notes are on the crystal's structure and ground state.", "The gap in r²SCAN is typically 20 to 30% too narrow, by our tests.", "With spin–orbit coupling a gap in r²SCAN is usually too narrow, so it needn't be nearer the real one than the gap without."], "caution": "Some of these results are doubtful; see the notes after them.", "values": {"sites": {"Pb": {"Vzz_1e21_V_per_m2": -9.28, "asymmetry": 0.42}, "B1": {"Vzz_1e21_V_per_m2": 0.43, "asymmetry": 0.78, "Vzz_axis": "towards a neighbouring S", "isotope": "11B", "quadrupole_coupling_size_MHz": 0.422, "highest_NQR_line_MHz": 0.232}, "B2": {"Vzz_1e21_V_per_m2": 0.68, "asymmetry": 0.98, "isotope": "11B", "quadrupole_coupling_size_MHz": 0.67, "highest_NQR_line_MHz": 0.385}, "S1": {"Vzz_1e21_V_per_m2": 12.4, "asymmetry": 0.84, "isotope": "33S", "quadrupole_coupling_size_MHz": 20.8, "highest_NQR_line_MHz": 11.5}, "S2": {"Vzz_1e21_V_per_m2": 12.0, "asymmetry": 0.84, "isotope": "33S", "quadrupole_coupling_size_MHz": 20.1, "highest_NQR_line_MHz": 11.2}, "S3": {"Vzz_1e21_V_per_m2": 11.9, "asymmetry": 0.83, "isotope": "33S", "quadrupole_coupling_size_MHz": 20.0, "highest_NQR_line_MHz": 11.1}, "S4": {"Vzz_1e21_V_per_m2": -15.5, "asymmetry": 0.08, "isotope": "33S", "quadrupole_coupling_size_MHz": 26.0, "highest_NQR_line_MHz": 13.0}}}, "structure": {"cell": {"a": 13.362, "b": 5.517, "c": 5.32}, "sites": [["Pb", "2a", 0, 0.1361, 0], ["B", "4b", 0.1247, 0.665, 0.3138], ["B", "4b", 0.2479, 0.173, 0.3343], ["S", "2a", 0, 0.8135, 0.4272], ["S", "4b", 0.1272, 0.3348, 0.4189], ["S", "4b", 0.1286, 0.707, 0.9559], ["S", "4b", 0.2383, 0.8399, 0.4574]], "relaxed_in": "r²SCAN", "starting_structure": "a calculated one from the Alexandria database"}, "ground_state": {"method": "r²SCAN", "program": "dft", "energy_above_hull_meV_per_atom": 14, "magnetic_order": "none"}, "notes_on_the_results": {"notes": ["By Löwdin's projections, B1's p orbital along the axis of Vzz holds 0.76 electrons, and the two across it 0.80 each on average; B2's p orbital along the axis of Vzz holds 0.74 electrons, and the two across it 0.80 each on average. These counts move charge from anions to cations, so they compare only between sites with like neighbours, and to about 0.03 electron. In our tests an imbalance of under 0.2 electron followed the gradient poorly.", "Where the asymmetry is near 1, Vzz's sign and axis say little."]}, "run_times": {"this_property": ["r²SCAN single point with electric field gradients (24 atoms, 100 k-points): 13 s on 16 vCPUs (Intel Xeon).", "r²SCAN single point (24 atoms, 100 k-points): 26 s on 16 vCPUs (Intel Xeon).", "Together these used 10 vCPU-minutes."]}}